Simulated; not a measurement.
{"formula": "Na3Li3HgBr8", "space_group": "R-3m", "property": "relaxed structure and formation energy", "method": {"name": "r²SCAN+rVV10", "program": "dft"}, "notes": ["A learned potential took the relaxation's first steps, and DFT finished it. No distortion of lower symmetry was looked for, except any that an order of spins or orbitals brings, so the crystal may be unstable against one.", "The values with spin–orbit coupling rest on a further run, with no atom moved. All the others leave it out.", "The hull is built from a list of measured and predicted phases of these elements, in the same method. Most of those were relaxed by a learned potential and then loosely by DFT, which in a few left the potential's cell as it was.", "A label such as Br1 counts that element's sites, in the structure's order.", "The formation energy is relative to bcc Na, bcc Li, solid Hg and solid Br₂.", "Our list of phases has no other structure of this formula, so none was compared.", "The gap of a halide in r²SCAN+rVV10 is typically 25 to 35% too narrow, by our tests."], "structure": {"cell": {"a": 7.968, "c": 19.994}, "sites": [["Na", "9d", 0.5, 0, 0.5], ["Li", "9e", 0.5, 0, 0], ["Hg", "3a", 0, 0, 0], ["Br", "6c", 0, 0, 0.2561], ["Br", "18h", 0.1629, 0.8371, 0.5885]], "relaxed_in": "r²SCAN+rVV10", "before_relaxation": {"source": "a calculated one from the Alexandria database", "space_group": "R-3m", "cell": {"a": 8.121, "c": 20.462}, "sites": [["Na", "9d", 0.5, 0, 0.5], ["Li", "9e", 0.5, 0, 0], ["Hg", "3a", 0, 0, 0], ["Br", "6c", 0, 0, 0.2564], ["Br", "18h", 0.1636, 0.8364, 0.5897]]}}, "values": {"formation_energy_eV_per_atom": -1.509, "energy_above_hull_meV_per_atom": 14, "cohesive_energy_eV_per_atom": 2.9, "band_gap_eV": 2.29, "gap_is_direct": true, "least_direct_gap_eV": 2.29, "density_g_per_cm3": 4.21, "volume_Å3_per_atom": 24.43, "magnetic_order": "none", "formation_energy_with_spin_orbit_eV_per_atom": -1.505, "band_gap_with_spin_orbit_eV": 2.25, "least_direct_gap_with_spin_orbit_eV": 2.25, "dimensions_of_bonding": 3, "is_polar": false, "nearest_neighbours_Å": {"Li–Br": 2.76, "Hg–Br": 2.82, "Na–Br": 2.91}, "neighbours": {"Na": "6 Br (2 at 2.91 and 4 at 2.92 Å) [NaBr₆ octahedron, angles 86 to 94°]", "Li": "6 Br (4 at 2.76 and 2 at 2.77 Å) [LiBr₆ octahedron]", "Hg": "6 Br at 2.82 Å [HgBr₆ octahedron]", "Br1": "3 Li at 2.77 Å and 3 Na at 2.91 Å", "Br2": "2 Li at 2.76 Å, 1 Hg at 2.82 Å and 2 Na at 2.92 Å"}, "shortest_distances_of_other_pairs_Å": {"Na–Na": 3.98, "Li–Li": 3.98, "Li–Hg": 3.98}, "lowest_mixture_of_other_formulas": [{"formula": "LiBr", "space_group": "Fm-3m", "share_of_atoms": 0.4, "formation_energy_eV_per_atom": -1.736, "structure_is_from": "the Materials Project"}, {"formula": "NaBr", "space_group": "Fm-3m", "share_of_atoms": 0.4, "formation_energy_eV_per_atom": -1.8, "structure_is_from": "the Materials Project"}, {"formula": "HgBr2", "space_group": "Cmc2_1", "share_of_atoms": 0.2, "formation_energy_eV_per_atom": -0.542, "structure_is_from": "the Materials Project"}], "energy_above_that_mixture_meV_per_atom": 14}, "notes_on_the_results": {"notes": ["Through its 6 Br, Na shares edges with 4 Na, 4 Li and 2 Hg, and corners with 6 Li. Through its 6 Br, Li shares edges with 4 Na, 4 Li and 2 Hg, and corners with 6 Na. Through its 6 Br, Hg shares edges with 6 Na and 6 Li.", "No moments survive from a start with parallel spins.", "The band gap is direct, at Γ."], "on_the_method": {"known_error": "On compounds with a large volume per atom in our tests, it missed measured formation enthalpies by 0.06 eV per atom and volumes by 1.7% on average. Its competing phases and elements may have used any of our builds. Put on one zero, their energies agreed within 0.13 meV per atom in nine of ten, but about one magnetic run in fifty ended in another state."}}, "run_times": {"relaxation_and_ground_state": ["The learned potential PET-MAD, first guess at the structure, which DFT may not use (15 atoms): 10 s on 4 vCPUs (AMD EPYC).", "r²SCAN+rVV10 single point, 3 runs (15 atoms): from 9 s (16 k-points) to 17 s (3×3×3 k-mesh, spin-polarised) on 4 vCPUs (Intel Xeon), summing to 38 s.", "r²SCAN+rVV10 relaxation (15 atoms, 3×3×3 k-mesh, 5 steps): 11 s on 4 vCPUs (Intel Xeon).", "r²SCAN+rVV10 single point with band energies (15 atoms, 3×3×3 k-mesh, bands at 40 k-points): 7 s on 16 vCPUs (Intel Xeon).", "r²SCAN+rVV10 single point with band energies (15 atoms, 3×3×3 k-mesh, bands at 19 k-points): 14 s on 4 vCPUs (Intel Xeon).", "r²SCAN+rVV10+SOC single point with band energies (15 atoms, 16 k-points, bands at 9 k-points): 13 s on 16 vCPUs (Intel Xeon).", "Together these used 10 vCPU-minutes."]}}